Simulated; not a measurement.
{"formula": "Cs2Mn3S4", "space_group": "Ibam", "property": "dielectric response", "method": {"name": "r²SCAN+rVV10 finite displacements for the vibrations and the Born charges, by forces and Berry phases, and HSE06 perturbation theory for the electronic permittivity, at 0 K, in its magnetic order", "program": "dft", "known_error": "In our tests of this method on magnetic insulators in which HSE06 gave a value, most of them with a U, the electronic permittivity was typically 5% from the measured one (12 crystals, whose mean errors reached 10%), and the static one typically 7% (15, many measured at room temperature, whose mean errors reached 21%)."}, "notes": ["Perturbation theory here doesn't take r²SCAN with spin, so the electronic permittivity is HSE06's, on the same structure.", "The indices and the reflectance, at normal incidence, hold well below the gap and above the vibrations, and the polarisability is by Clausius and Mossotti's relation. A single permittivity is a mean over directions, and the single index and the reflectance follow from the mean electronic permittivity. The principal indices are listed lowest first, and the birefringence is their spread.", "Tensors have x along a and y in the plane of a and b, and a Born tensor is that of the atom at its site's listed position, with a row for each direction of the field. An element's sites are numbered in the structure's order.", "The listed frequencies are harmonic, at Γ and transverse, with each degenerate set given once. Stability away from Γ wasn't calculated.", "The remaining notes are on the crystal's structure and ground state.", "Without a U, the gap in r²SCAN+rVV10 of a compound with moments on an open d shell can be several times too narrow.", "r²SCAN+rVV10 can choose the wrong magnetic order, or give one to a crystal that really has none."], "caution": "The crystal's structure or ground state is in some doubt; see the notes after the results.", "structure": {"cell": {"a": 5.802, "b": 11.371, "c": 14.058}, "sites": [["Cs", "8j", 0.2331, 0.3797, 0], ["Mn", "4a", 0, 0, 0.25], ["Mn", "8g", 0, 0.262, 0.25], ["S", "16k", 0.2263, 0.1329, 0.1543]], "relaxed_in": "r²SCAN+rVV10", "starting_structure": "a measured one from the Crystallography Open Database"}, "values": {"static_permittivity": 7.42, "electronic_permittivity": 4.3, "ionic_permittivity": 3.13, "refractive_index": 2.07, "principal_refractive_indices": [1.987, 2.108, 2.12], "birefringence": 0.133, "reflectance_below_the_gap": 0.122, "electronic_polarisability_Å3_per_formula_unit": 29.0, "static_permittivity_tensor": [[7.92, 0, 0], [0, 7.51, 0], [0, 0, 6.84]], "electronic_permittivity_tensor": [[4.5, 0, 0], [0, 4.44, 0], [0, 0, 3.95]], "born_charges_e": [{"site": "Cs", "mean": 1.42, "tensor": [[1.25, 0.12, 0], [0.03, 1.26, 0], [0, 0, 1.75]]}, {"site": "Mn1", "mean": 1.6, "tensor": [[1.51, 0, 0], [0, 2.42, 0], [0, 0, 0.87]]}, {"site": "Mn2", "mean": 1.37, "tensor": [[1.88, 0, 0.32], [0, 1.37, 0], [0.03, 0, 0.86]]}, {"site": "S", "mean": -1.79, "tensor": [[-1.95, -0.35, 0.17], [-0.38, -1.92, -0.25], [0.18, -0.23, -1.52]]}], "infrared_active_frequencies_cm-1": [54, 57, 67, 73, 77, 92, 96, 117, 129, 154, 215, 237, 238, 285, 286, 286, 308, 308, 313], "permittivity_that_each_adds": [0.03, 0.01, 0.48, 0.39, 0.01, 0.01, 0.74, 0.0, 0.03, 0.0, 0.14, 0.11, 0.01, 0.47, 0.01, 0.48, 0.0, 0.02, 0.2], "other_optical_frequencies_cm-1": [56, 57, 57, 58, 62, 73, 74, 96, 98, 106, 107, 114, 117, 124, 146, 171, 177, 203, 222, 222, 225, 226, 280, 284, 285, 285, 286, 291, 307, 308, 311, 324], "highest_polar_longitudinal_frequency_cm-1": 337}, "ground_state": {"method": "r²SCAN+rVV10", "program": "dft", "energy_above_hull_meV_per_atom": 0, "magnetic_order": "antiferromagnetic"}, "notes_on_the_results": {"notes": ["Of the 3.13 that the ions add to the mean permittivity, 0.74 comes from the vibration at 96 cm⁻¹ (kinetic energy 52% Cs, 25% Mn and 22% S), 0.48 from that at 286 cm⁻¹ (70% S and 30% Mn) and 0.48 from that at 67 cm⁻¹ (53% Cs, 29% Mn and 18% S). The polar vibrations' mean frequency, weighted by what each adds and taken over inverse squares, is 104 cm⁻¹.", "The lowest optical vibration's kinetic energy is 74% Cs and 17% Mn, and the highest one's 65% S and 35% Mn.", "The structure's symmetry forbids piezoelectricity.", "For comparison, the crystal was relaxed again and calculated wholly in PBEsol, with a U of 3.9 eV on Mn, without dispersion forces. Its volume there is 3.0% larger. Its gap on the k-mesh is then 2.83 eV. That gives a mean electronic permittivity of 4.60 and a static one of 8.94, with the lowest vibration at 47 cm⁻¹. That relaxation, and any run in PBEsol with phonons or Berry phases, count in this record's times, but not in its values.", "The remaining notes are on the crystal's structure and ground state.", "Only estimates put some other structures of this formula higher, so one may still be lower. They rest partly on a stored DFT result in the DFT code's r²SCAN, shifted by a fit to the scale of the DFT code's r²SCAN+rVV10, and partly on a structure that a learned potential relaxed, and DFT didn't."]}, "run_times": {"this_property": ["r²SCAN+rVV10 finite-difference Γ-point phonons with their ground state (18 atoms, 45 k-points, spin-polarised): 8.7 min on 16 vCPUs (AMD EPYC).", "r²SCAN+rVV10 single point with Berry-phase polarisation, 16 runs (18 atoms, 5×5×5 k-mesh, spin-polarised): 29 to 97 s each on 16 vCPUs (AMD EPYC), summing to 17 min.", "HSE06 single point (18 atoms, 12 k-points, spin-polarised): 52 s on 16 vCPUs (AMD EPYC).", "HSE06 DFPT permittivity and Born charges with their ground state (18 atoms, 12 k-points, further k-points of its own for the field's response, spin-polarised): 4.4 min on 32 vCPUs (AMD EPYC).", "PBEsol+U single point, 2 runs (18 atoms, spin-polarised): 26 s (24 k-points) and 46 s (80 k-points) on 4 vCPUs (AMD EPYC).", "PBEsol+U relaxation (18 atoms, 24 k-points, spin-polarised, 5 steps): 16 s on 16 vCPUs (AMD EPYC).", "PBEsol+U single point with band energies, 2 runs (18 atoms, 80 k-points, spin-polarised): 32 s (bands at 42 k-points) and 37 s (bands at 58 k-points) on 16 vCPUs (AMD EPYC).", "PBEsol+U DFPT Γ-point phonons, permittivity and Born charges with their ground state (18 atoms, 45 k-points, further k-points of its own for the field's response, spin-polarised): 3.0 min on 16 vCPUs (AMD EPYC).", "Together these used 11 vCPU-hours."]}}